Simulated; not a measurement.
{"formula": "InSbSe", "space_group": "Pm", "property": "point defect", "of": {"defect": "Cl on Se's site", "site": ["Se", "1b", 0.0806, 0.5, 0.8069]}, "method": {"name": "HSE06 supercell at one k-point, with the atoms held where r²SCAN+rVV10 left them after a search in PBEsol, and corrected for its size", "program": "VASP 6.6.1, with our DFT code for the band gap and the permittivities, and pydefect 0.10.1 for the correction", "known_error": "Twenty donors' levels were 0.13 eV from measured ones on average, but the eight deeper than 0.1 eV were 0.3 off and the worst 1.2."}, "notes": ["Charges from +1 to −1 were calculated, in a supercell of 48 atoms whose images lie 11.8 Å apart. There, at one mean-value k-point, away from Γ, VASP relaxed twelve defect structures with PBEsol, and then, with r²SCAN+rVV10, the best at each charge that the defect held. A relaxation stops, often at its first step in the second functional, once it is predicted to gain under 4 meV more in the first or 8 meV in the second, and that gain is counted. One that runs out of steps may have up to 50 meV left. The size correction (after Kumagai and Oba) uses a static permittivity of 8.3 to 11.6 by axis. Of two sites it is on the one that is lowest at a charge of +1, by 0.00 eV in PBEsol. Its other charges were started only there, and on another site its levels may differ.", "Only the nearest neighbours are listed, so longer bonds may be left out.", "The remaining notes are on the crystal's structure and ground state.", "Without spin–orbit coupling, a narrow gap in r²SCAN+rVV10 of a compound of Sb, Te, Hg or Tl can be too wide as well as too narrow."], "values": {"host_band_gap_eV": 1.36, "stable_charges": [1, -1], "transition_levels": [{"charges": "+1/-1", "above_valence_band_eV": 1.11, "below_conduction_band_eV": 0.25}]}, "structure": {"cell": {"a": 6.799, "b": 4.072, "c": 7.56, "beta": 106.9}, "sites": [["In", "1a", 0, 0, 0], ["In", "1b", 0.4662, 0.5, 0.0224], ["Sb", "1a", 0.2002, 0, 0.3854], ["Sb", "1b", 0.4986, 0.5, 0.401], ["Se", "1a", 0.5966, 0, 0.864], ["Se", "1b", 0.0806, 0.5, 0.8069]], "relaxed_in": "r²SCAN+rVV10", "starting_structure": "a calculated one from the Alexandria database"}, "ground_state": {"method": "r²SCAN+rVV10", "program": "our DFT code", "energy_above_hull_meV_per_atom": 29, "magnetic_order": "none"}, "notes_on_the_results": {"notes": ["VASP then ran HSE06 on three of the defect's structures and on the perfect cell, with the atoms held. Those are the states that were stable in r²SCAN or might become so, and the hybrid hasn't tested any other charge. The valence-band top is the perfect cell's highest level, moved by r²SCAN's step from its k-point to the true top, and the gap of 1.4 eV is HSE06's by our DFT code. These values leave out spin–orbit coupling, which narrows the ground state's gap by 0.03 eV.", "As the Fermi level rises through the gap, the defect's charge goes from +1 to −1. (+1/−1) lies 1.11 eV above the valence-band top and 0.25 eV below the conduction-band bottom. It takes more than one electron at once (negative U), and there the charge 0 lies 0.20 eV higher by a hydrogen-like estimate.", "Counting from the valence-band top, the study from r²SCAN+rVV10's energies, in the same gap, has (+1/−1) at 1.01 eV.", "At a charge of +1, it has 3 In at 2.70 Å, where Se had 3 In at 2.65 Å, and lies 0.4 Å off the site. At a charge of −1, it has 1 In at 2.50 Å, where Se had 3 In at 2.65 Å (of which 2 In are now 3.40 to 3.49 Å away), and lies 1.2 Å off the site."]}, "run_times": {"this_property": ["Our DFT code, r²SCAN single point, 2 runs (6 atoms): 9 s (50 k-points) and 12 s (200 k-points) on 4 vCPUs (AMD EPYC).", "Our DFT code, r²SCAN single point with band energies, 3 runs (6 atoms): from 7 s (96 k-points, bands at 4 k-points) to 22 s (50 k-points, bands at 103 k-points) on 4 vCPUs (AMD EPYC), summing to 37 s.", "Our DFT code, HSE06 single point with band energies (6 atoms, 80 k-points, bands at 5 k-points): 2.5 min on 16 vCPUs (Intel Xeon).", "Our DFT code, r²SCAN DFPT Γ-point phonons, permittivity and Born charges with their ground state (6 atoms, 120 k-points, further k-points of its own for the field's response): 2.1 min on 16 vCPUs (AMD EPYC).", "pydefect, finite-size charge corrections, 13 runs: 2 s each on 4 vCPUs (Intel Xeon), summing to 26 s.", "Its runs, timed or not, include those on the perfect crystal, and the semilocal search for the defect's structures."]}}